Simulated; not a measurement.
{"formula": "ScHfAu6", "space_group": "C2/m", "property": "plasma frequency and Fermi velocity", "method": {"name": "r²SCAN", "program": "The DFT code and BoltzTraP2 26.3.1", "known_error": "In our tests on 28 metals, its plasma frequencies missed the measured ones by 13% in the median and were mostly too high, most of all in the magnets Fe and FeSn, at 1.7 and 2.6 times the measured."}, "notes": ["BoltzTraP2 interpolated the bands from 1018 irreducible k-points. The sums over the Fermi surface are at 300 K, without spin–orbit coupling. The plasma frequency is Drude's, unscreened. All electrons are taken to have one mean free path λ, which isn't calculated. Correlations that make electrons heavier are left out."], "caution": "The crystal's structure or ground state is in some doubt; see the notes after the results.", "values": {"plasma_frequency_eV": 4.87, "rms_fermi_velocity_1e5_m_per_s": 6.45, "resistivity_times_mean_free_path_1e-16_ohm_m2": 14.2, "lowest_plasma_frequency_eV": 4.06, "highest_plasma_frequency_eV": 5.54, "resistivity_times_mean_free_path_along_best_axis_1e-16_ohm_m2": 11.4, "resistivity_times_mean_free_path_along_worst_axis_1e-16_ohm_m2": 19.6}, "structure": {"cell": {"a": 8.981, "b": 4.271, "c": 8.537, "beta": 118.35}, "sites": [["Sc", "2a", 0, 0, 0], ["Hf", "2c", 0, 0, 0.5], ["Au", "4i", 0.249, 0, 0.3758], ["Au", "4i", 0.2512, 0, 0.8738], ["Au", "4i", 0.4974, 0, 0.251]], "relaxed_in": "r²SCAN", "starting_structure": "a calculated one from the Alexandria database"}, "ground_state": {"method": "r²SCAN", "program": "dft", "energy_above_hull_meV_per_atom": 58, "magnetic_order": "none"}, "notes_on_the_results": {"notes": ["The plasma frequency is 5.54 eV along b, 4.91 at 6° from c and 4.06 at 6° from the normal to the bc plane, with a root mean square of 4.87. On their own k-mesh, these sums have 0.39 states per eV and atom at the Fermi level.", "The resistivity times λ is 11.4 × 10⁻¹⁶ Ω m² along b, 13.7 at 6° from c and 19.6 at 6° from the normal to the bc plane, with a harmonic mean of 14.2.", "The remaining notes are on the crystal's structure and ground state.", "Another structure of this formula, one from OQMD in space group Pmm2, lies 54 meV per atom below the crystal."]}, "run_times": {"this_property": ["r²SCAN single point with band energies, 5 runs (8 atoms, 375 k-points): from 22 s (bands at 433 k-points) to 39 s (bands at 1,018 k-points) on 16 vCPUs (Intel Xeon), summing to 2.4 min.", "BoltzTraP2, band interpolation and Boltzmann transport, 3 runs (8 atoms): from 5 s (5 bands, 146 irreducible k-points) to 8 s (6 bands, 1,018 irreducible k-points) on 4 vCPUs (AMD EPYC), summing to 19 s.", "Together these used 39 vCPU-minutes."]}}